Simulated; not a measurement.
{"formula": "Ba2MnTeO6", "space_group": "Fm-3m", "property": "orbital make-up of the electronic states", "method": {"name": "r²SCAN+U (U = 1.7 eV on Mn), with Löwdin's projections of the states", "program": "our DFT code", "known_error": "In our tests on eleven compounds of Cr to Ni, VASP's U, which acts on other orbitals than our DFT code's, gave the d states 1 to 9 points more of the valence edge, in one made the lowest empty state another band's, and moved the d states' centre up by up to 0.4 eV and the anion's p down by up to 0.6 in the five where those were compared, while another choice of orbitals often changes a share by 10 to 60% of itself."}, "notes": ["Our DFT code projects the states on free atoms' orbitals, made orthogonal by Löwdin's method, and our own script averages over energy, so counts and shares are approximate.", "A shell's centre is the mean energy of the middle 80% of its filled states, over all its element's atoms, and its marks are the means around their 10% and 90% points. Its count includes its share of the bonds, so a formally empty shell has one too.", "What a shell has below the lowest energy that is counted, as in the 2s bands of N, O and F, is left out, so its count can be short.", "Energies are from the valence-band top, and states are counted down to −12 eV, or −17 for Ba 5p and Te 5s. A shell may have gaps between its marks, so its centre is a mean and needn't be a level. Weight in a distant band can pull a mark far out, and the centre too.", "The U lowers the filled states of the shell that it acts on and raises the empty ones, so these figures depend on its size.", "The shares of the highest filled and the lowest empty state are means over any states that are degenerate with them. Those within 0.3 eV can differ, since a flatter band nearby can outweigh that state.", "The empty d shell of Ba is projected on for the shares, and not for the counts.", "The d shell of Ba is wide enough to take in part of the neighbours' states, so its weight in the filled states can be too high.", "These states are calculated without spin–orbit coupling, which would split Ba 5p and Te 5p.", "The remaining notes are on the crystal's structure and ground state.", "In our tests on oxides of divalent Mn or Ni, the gap in r²SCAN with a U was mostly too narrow, by up to 1.8 eV.", "r²SCAN+U can choose the wrong magnetic order, or give one to a crystal that really has none."], "caution": "Some of these results are doubtful; see the notes after them.", "structure": {"cell": {"a": 8.232}, "sites": [["Ba", "8c", 0.25, 0.25, 0.25], ["Mn", "4a", 0, 0, 0], ["Te", "4b", 0.5, 0.5, 0.5], ["O", "24e", 0.264, 0, 0]], "relaxed_in": "r²SCAN+U (U = 1.7 eV on Mn)", "starting_structure": "a measured one from the Crystallography Open Database"}, "values": {"filled_shells": {"Ba 5p": {"electrons_per_atom": 5.9, "centre_eV": -11.49, "lower_mark_eV": -11.7, "upper_mark_eV": -10.3}, "Mn 3d": {"electrons_per_atom": 5.2, "centre_eV": -2.64, "lower_mark_eV": -4.8, "upper_mark_eV": -0.7}, "Te 5s": {"electrons_per_atom": 0.7, "centre_eV": -10.3, "lower_mark_eV": -11.2, "upper_mark_eV": -8.3}, "Te 5p": {"electrons_per_atom": 1.2, "centre_eV": -6.37, "lower_mark_eV": -6.9, "upper_mark_eV": -4.4}, "O 2p": {"electrons_per_atom": 5.2, "centre_eV": -3.14, "lower_mark_eV": -6.7, "upper_mark_eV": -1.5}}, "shares_within_0.3_eV_of_the_valence_band_top_percent": {"Mn 3d": 51, "O 2p": 44, "Te 5p": 1, "the rest": 4}, "shares_within_0.3_eV_of_the_conduction_band_bottom_percent": {"O 2p": 29, "Te 5s": 28, "the rest": 43}, "shares_of_the_highest_filled_state_percent": {"Mn 3d": 50, "O 2p": 47, "the rest": 3}, "shares_of_the_lowest_empty_state_percent": {"Te 5s": 28, "O 2p": 26, "the rest": 46}}, "ground_state": {"method": "r²SCAN+U", "program": "our DFT code", "energy_above_hull_meV_per_atom": 0, "magnetic_order": "antiferromagnetic"}, "notes_on_the_results": {"notes": ["The highest energy at which Ba 5p holds most of the states is −11.20 eV, and the next band begins 0.30 eV above that.", "The rest of the states lies in shells that aren't named, such as most elements' outer s, or in no orbital, as between the atoms. At the conduction-band bottom it is so large that the named shells are a poor description. Most metals' empty p shells aren't projected on, so their neighbours' counts and shares take in part of that weight."]}, "run_times": {"this_property": ["Our DFT code, r²SCAN+U single point with density of states, 2 runs (20 atoms, 75 k-points, 700-point k-mesh for the density of states, spin-polarised): 46 to 47 s each on 16 vCPUs (AMD EPYC).", "Of these, the runs added for the analysis of the shells (methods run: r²SCAN+U) used 12 vCPU-minutes.", "Of these, the runs added for the analysis of the band edges (methods run: r²SCAN+U) used 13 vCPU-minutes.", "A calculation may also rest on runs that weren't added for it."]}}